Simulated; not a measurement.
{"formula": "RuO3", "space_group": "P6_322", "property": "surface energy and work function", "of": {"face": "(1 0 -1 2)", "termination": "2 O, with Ru at 0.35 Å, 2 O at 0.67 Å and Ru at 0.99 Å beneath it as cut"}, "method": {"name": "r²SCAN on a slab", "program": "dft", "known_error": "In our r²SCAN tests, work functions were 0.2 eV too low on average and up to 0.7 (37 faces of 16 crystals), and five elements' mean surface energies within 21% of measurement; compounds' are untested."}, "notes": ["The surface stress is rough: in our test on one face of a metal, it went from 0.8 to 1.9 N/m with the mesh and the thickness.", "The cut breaks 13.7 Ru–O (1.88 Å) bonds per nm², for the two new faces together.", "The slab is bare and stoichiometric. A learned potential (PET-OMat) chose its cut and starting positions, from which r²SCAN relaxed it. A reconstruction may have been missed, and no other thickness was tried."], "caution": "Some of these results are doubtful; see the notes after them.", "structure": {"cell": {"a": 4.721, "c": 4.34}, "sites": [["Ru", "2c", "1/3", "2/3", 0.25], ["O", "6g", 0.35, 0, 0]], "relaxed_in": "r²SCAN", "starting_structure": "a calculated one from the Alexandria database", "slab": {"atoms": 48, "thickness_A": 11.5, "surface_cell": {"a": 4.72, "b": 9.26, "gamma": 90.0}}}, "values": {"surface_energy_J_per_m2": 0.62, "work_function_eV": 6.62, "tensile_surface_stress_averaged_over_directions_N_per_m": -2.8, "outer_atoms_move_out_from_slab_middle_A": {"O": 0.36}}, "ground_state": {"method": "r²SCAN", "program": "dft", "energy_above_hull_meV_per_atom": 79, "magnetic_order": "none"}, "notes_on_the_results": {"notes": ["Relaxing moves O atoms by up to 1.6 Å, so the values are of a face that has rearranged, and may no longer end as it was cut."]}, "run_times": {"this_property": ["The learned potential PET-OMat, first guess at the structure, which DFT may not use (8 atoms): 8 s on 4 vCPUs (Intel Xeon).", "The learned potential PET-OMat, screening and relaxations of candidate slabs, 3 runs (at most 112 atoms): from 81 s (1 face) to 7.0 min (12 faces) on 16 vCPUs (AMD EPYC), summing to 12 min.", "r²SCAN relaxation in a fixed cell (48 atoms, 40 k-points, cell with vacuum, 9 steps): 79 s on 16 vCPUs (AMD EPYC).", "r²SCAN relaxation in a fixed cell (24 atoms, 72 k-points, cell with vacuum, 5 steps): 1.7 min on 4 vCPUs (Intel Xeon 6975P-C).", "r²SCAN relaxation in a fixed cell (48 atoms, 32 k-points, cell with vacuum, 9 steps): 6 s on one H100 GPU.", "r²SCAN single point (48 atoms, 84 k-points, cell with vacuum): 55 s on 16 vCPUs (AMD EPYC).", "r²SCAN single point, 3 runs: from 28 s (8 atoms, 2,496 k-points) to 3.8 min (24 atoms, 156 k-points, cell with vacuum) on 4 vCPUs, summing to 5.0 min.", "r²SCAN single point, 2 runs: 4 s (8 atoms, 2,448 k-points) and 5 s (48 atoms, 72 k-points, cell with vacuum) on one H100 GPU.", "Together these used 4.2 vCPU-hours and 16 s of an H100.", "These runs were for 3 cuts of its faces together."]}}